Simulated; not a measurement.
{"formula": "La2Pd3InGa4", "space_group": "P-4m2", "property": "orbital make-up of the electronic states", "method": {"name": "r²SCAN, with Löwdin's projections of the states", "program": "our DFT code", "known_error": "In our tests on 61 crystals, our DFT code and VASP agreed within 0.05 eV on a centre and 1 point on a share nine times in ten, but another choice of orbitals often changes a share by 10 to 60% of itself, and typically moves a centre by 0.1 eV, or by 0.3 for an early metal's d and 0.7 for a metal's p."}, "notes": ["Our DFT code projects the states on free atoms' orbitals, made orthogonal by Löwdin's method, and our own script averages over energy, so counts and shares are approximate.", "A shell's centre is the mean energy of the middle 80% of its filled states, over all its element's atoms, and its marks are the means around their 10% and 90% points. Its count includes its share of the bonds, so a formally empty shell has one too.", "Energies are from the Fermi level, and states are counted down to −12 eV, or −17 for La 5d, In 5s, In 5p, Ga 4s and Ga 4p. A shell may have gaps between its marks, so its centre is a mean and needn't be a level. Weight in a distant band can pull a mark far out, and the centre too.", "Densities of states are of both spins, and are converged to about 5%, except beside narrow peaks and in dips. Those at the Fermi level are averaged over about 0.1 eV, so beside a steep edge they take in its tail.", "The rest of the states lies in shells that aren't named, such as most elements' outer s, or in no orbital, as between the atoms. Most metals' empty p shells aren't projected on, so their neighbours' counts and shares take in part of that weight.", "The d shell of La is wide enough to take in part of the neighbours' states, so its weight in the filled states and at the Fermi level can be too high.", "The f shell of La is empty in the free atom, so its count is mixed in from other states, and its weight in the filled states and at the Fermi level depends much on the projection.", "These states are calculated without spin–orbit coupling, which would split In 5p."], "structure": {"cell": {"a": 4.366, "c": 10.714}, "sites": [["La", "2g", 0, 0.5, 0.261], ["Pd", "1a", 0, 0, 0], ["Pd", "2g", 0, 0.5, 0.6213], ["In", "1b", 0.5, 0.5, 0], ["Ga", "1c", 0.5, 0.5, 0.5], ["Ga", "1d", 0, 0, 0.5], ["Ga", "2g", 0, 0.5, 0.8528]], "relaxed_in": "r²SCAN", "starting_structure": "a calculated one from the Alexandria database"}, "values": {"filled_shells": {"La 5d": {"electrons_per_atom": 2.0, "centre_eV": -2.25, "lower_mark_eV": -6.6, "upper_mark_eV": -0.2}, "La 4f": {"electrons_per_atom": 0.2, "centre_eV": -1.64, "lower_mark_eV": -4.6, "upper_mark_eV": -0.2}, "Pd 4d": {"electrons_per_atom": 9.2, "centre_eV": -3.31, "lower_mark_eV": -4.6, "upper_mark_eV": -1.9}, "In 5s": {"electrons_per_atom": 0.9, "centre_eV": -6.24, "lower_mark_eV": -8.8, "upper_mark_eV": -1.8}, "In 5p": {"electrons_per_atom": 2.1, "centre_eV": -3.32, "lower_mark_eV": -7.2, "upper_mark_eV": -0.6}, "Ga 4s": {"electrons_per_atom": 1.1, "centre_eV": -6.45, "lower_mark_eV": -8.5, "upper_mark_eV": -1.7}, "Ga 4p": {"electrons_per_atom": 2.1, "centre_eV": -2.56, "lower_mark_eV": -6.1, "upper_mark_eV": -0.3}}, "states_at_the_fermi_level_per_eV_per_atom": 0.51, "mean_states_per_eV_per_atom_in_ranges_from_the_fermi_level": {"−1.5 to 0 eV": 0.55, "−0.3 to 0 eV": 0.62, "0 to 0.3 eV": 0.51, "0 to 1.5 eV": 0.39}, "shares_at_the_fermi_level_percent": {"Ga 4p": 40, "La 5d": 31, "Pd 4d": 13, "In 5p": 5, "La 4f": 3, "Ga 4s": 2, "the rest": 6}, "states_at_the_fermi_level_per_eV_per_atom_of_its_element": {"La 5d": 0.78, "La 4f": 0.08, "Pd 4d": 0.22, "In 5s": 0.014, "In 5p": 0.25, "Ga 4s": 0.032, "Ga 4p": 0.52}}, "ground_state": {"method": "r²SCAN", "program": "our DFT code", "energy_above_hull_meV_per_atom": 25, "magnetic_order": "none"}, "notes_on_the_results": {"notes": ["Within 1.5 eV of the Fermi level the density of states, per eV and atom and averaged over about 0.1 eV, is highest (0.73) at −0.25 eV. Within 1.5 eV of the Fermi level it is lowest (0.30) at +1.25 eV."]}, "run_times": {"this_property": ["Our DFT code, r²SCAN single point with density of states (10 atoms, 256 k-points, 1,350-point k-mesh for the density of states): 34 s on 16 vCPUs (AMD EPYC)."]}}